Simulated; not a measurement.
{"formula": "Ag4SnSb", "space_group": "P4mm", "property": "optical response and colour of a metal", "method": {"name": "r²SCAN", "program": "dft", "known_error": "In our tests on 21 metals, its reflectance near 633 nm missed the measured one by 4 percentage points in the median, but by 19 to 28 in copper, TiN and AuAl₂, and in an earlier test by 38 in VN."}, "notes": ["The spectrum is that of independent particles, without local fields or spin–orbit coupling. The free electrons' damping isn't calculated, but taken as 0.1 eV. The transitions between bands are smeared by 0.1 eV, and their lifetimes, which would smooth peaks and dips, are left out.", "A reflectance is a flat surface's at normal incidence, and the colour is that of its mirror reflection in daylight. They and ε are means over polarisations. The film is free-standing and has that mean ε, and the sunlight is AM1.5G. The sphere is far smaller than the wavelength, and a value for a range is a mean over photon energy. The dip is the lowest clear local minimum from 390 to 750 nm, and its place is only rough.", "r²SCAN puts the filled d bands of Ag too high, so any transitions from them begin too low, in a true metal by some tenths of an eV.", "The lowest plasmon is taken as the first energy at which ε₁ rises through zero with an ε₂ under 2, or under 5 if that zero is sharp. The strongest peak of energy loss can lie far higher. Over 8 eV ε₁ often grazes zero, so the plasmon can be many eV wide, and another zero could have counted. Its energy hasn't been tested against measurement."], "structure": {"cell": {"a": 4.262, "c": 6.86}, "sites": [["Ag", "1a", 0, 0, 0], ["Ag", "1b", 0.5, 0.5, 0.4223], ["Ag", "2c", 0.5, 0, 0.7087], ["Sn", "1a", 0, 0, 0.408], ["Sb", "1b", 0.5, 0.5, 0.011]], "relaxed_in": "r²SCAN", "starting_structure": "a calculated one from the Alexandria database"}, "values": {"unscreened_plasma_energy_of_free_electrons_eV": 6.02, "least_unscreened_plasma_energy_over_polarisations_eV": 5.08, "polarisation_of_plasmon_and_onset": "across c", "lowest_plasmon_eV": 11.54, "interband_onset_eV": null, "reflectance_percent": {"450 nm": 66, "550 nm": 62, "633 nm": 57, "650 nm": 60}, "permittivity_at_633_nm": {"ε1": -4.0, "ε2": 16}, "dip_in_reflectance": {"wavelength_nm": 610, "reflectance_percent": 55}, "interband_ε2": {"0.5 eV": 60, "0.75 eV": 44, "1 eV": 38, "1.25 eV": 32, "1.5 eV": 21, "2 eV": 17, "3 eV": 9.6, "5 eV": 5.3}, "plasmonic_quality_−ε1/ε2_at_633_nm": 0.25, "colour_CIELAB": {"L*": 82, "a*": -2, "b*": -5, "C*": 5}, "sunlight_absorbed_by_an_opaque_piece_percent": 30, "daylight_through_a_10_nm_film_percent": 21, "width_of_hyperbolic_range_eV": 0.0, "absorption_of_a_small_sphere_in_water_um2_per_um3": {"400 to 700 nm": 16, "700 to 1350 nm": 3.9}, "mean_interband_ε2_from_800_to_2500_nm": 39}, "ground_state": {"method": "r²SCAN", "program": "dft", "energy_above_hull_meV_per_atom": 69, "magnetic_order": "none"}, "notes_on_the_results": {"notes": ["The free electrons' plasma energy is 6.02 eV (6.4 across c and 5.1 along c). The plasmon is given for light polarised across c, where the crystal conducts best. That polarisation's ε₁ first rises through zero at 8.93 eV, but with an ε₂ of 2.1 that is too damped to count as a plasmon. With such a loss a zero counts only if its width is under a fifth of its energy, and this one's width is 6.77 eV. The lowest zero that is sharp, or has little loss, is the plasmon at 11.54 eV.", "Up to 8 eV, the mean ε₂ of the transitions between bands has local peaks of 60 at 0.5 eV and 20 at 2.2 eV. For light polarised across c, the ε₂ of the transitions between bands is already over 1 at 0.3 eV, the lowest energy that is looked at, so no onset is given. A clear window, in which it stays under 1 just above the plasmon, is looked for only where the plasmon lies under 5 eV.", "Between 0.5 and 5 eV, a small sphere of it in water absorbs with its most prominent peak at 1.96 eV, where its cross-section for each volume is 14 μm² per μm³ and ε is −5.6 + 13i for the polarisation that absorbs most. By 5 eV that cross-section has risen further, to 99. The sphere's plasmon needs ε₁ near −3.5 and a small ε₂.", "From 2.00 eV to 2.06 eV, ε₁ is negative for one polarisation and positive for another. But to count as hyperbolic it has to be larger in size than ε₂ in both, and no such range is 0.05 eV wide. Within that stretch it comes nearest at 2.04 eV, where ε is −3.5 + 15i across c and 0.31 + 25i along c.", "The remaining notes are on the crystal's structure and ground state.", "The crystal's relaxation began in space group Pm with 6 atoms in the primitive cell, and ended within 0.03 Å of the higher symmetry of space group P4mm."]}, "run_times": {"this_property": ["r²SCAN single point with independent-particle optics (6 atoms, 480 k-points, 240-point k-mesh for the optics, 91 bands, k·p interpolation between the k-points): 1.8 min on 4 vCPUs (AMD EPYC)."]}}